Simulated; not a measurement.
{"formula": "(NH4)2CrCl5·H2O", "space_group": "Pnma", "property": "effective masses", "method": {"name": "r²SCAN+U+rVV10 without spin–orbit coupling or phonons, as the bare bands' conductivity masses, averaged over each edge's carriers at 300 K", "program": "The DFT code and BoltzTraP2 26.3.1"}, "notes": ["A carrier's mass is the harmonic mean over directions.", "The distance to the next band is the least at one k-point, among the states within 0.1 eV of the edge.", "The moments are held in their order, which a real crystal may have lost at 300 K. Another order, even of nearly the same energy, can halve or double a heavy mass.", "Values are capped at 50 mₑ. A heavier mass is only rough, and the interpolation's noise can make it far too light.", "The calculated cell is nearly 2 copies of a smaller one. That folds the bands, so the next band can be the same one, brought from another wavevector.", "These masses can depend strongly on the U, and with the same U two codes differed by a quarter in one of our tests. Real carriers in such a crystal may hop as small polarons, which are left out.", "The remaining notes are on the crystal's structure and ground state.", "In our tests on oxides, the gap in r²SCAN with a U missed measured ones by 0.5 eV on average, and was about as often too wide as too narrow.", "r²SCAN+U+rVV10 can choose the wrong magnetic order, or give one to a crystal that really has none."], "caution": "Some of these results are doubtful; see the notes after them.", "structure": {"cell": {"a": 13.514, "b": 9.789, "c": 6.838}, "sites": [["N", "8d", 0.1362, -0.0068, 0.1679], ["H", "8d", 0.0324, 0.6692, 0.5519], ["H", "8d", 0.0621, 0.5094, 0.2003], ["H", "8d", 0.1435, -0.0105, 0.0188], ["H", "8d", 0.1668, 0.0818, 0.2221], ["H", "8d", 0.1705, 0.5901, 0.2299], ["Cr", "4c", 0.1103, 0.25, 0.6954], ["O", "4c", 0.4887, 0.25, 0.9797], ["Cl", "4c", 0.0077, 0.25, 0.9719], ["Cl", "4c", 0.2169, 0.25, 0.4228], ["Cl", "4c", 0.2478, 0.25, 0.8998], ["Cl", "8d", 0.1052, 0.0085, 0.6848]], "relaxed_in": "r²SCAN+U+rVV10 (U = 1 eV on Cr)", "starting_structure": "a calculated one from the Materials Project"}, "values": {"electron_mass_mₑ": 4.3, "electron_masses_by_direction_mₑ": {"along b": 2.8, "along a": 5.5, "along c": 6.3}, "electron_density_of_states_mass_mₑ": 3.4, "effective_density_of_conduction_states_at_300_K_per_cm3": 1.5e+20, "distance_to_the_next_conduction_band_of_its_spin_eV": 0.0, "hole_mass_mₑ": 4.5, "hole_masses_by_direction_mₑ": {"along c": 2.9, "along a": 3.1, "along b": "over 50"}, "hole_density_of_states_mass_mₑ": 5.2, "effective_density_of_valence_states_at_300_K_per_cm3": 3e+20, "distance_to_the_next_valence_band_of_its_spin_eV": 0.0}, "ground_state": {"method": "r²SCAN+U+rVV10", "program": "dft", "energy_above_hull_meV_per_atom": 0, "magnetic_order": "antiferromagnetic"}, "notes_on_the_results": {"notes": ["Holes: 2.89 mₑ along c, 3.15 along a and 690 along b, with a harmonic mean of 4.51. Their density-of-states mass, with all bands and valleys, is 5.21 mₑ. At the edge's own wavevector, the next band of its spin lies 0.19 eV lower. Among the states within 0.1 eV of the edge, that vertical distance falls to zero."], "on_the_method": {"known_error": "We have no test on magnets or on crystals of molecules or on bands as narrow as its electrons' and holes', whose masses depend strongly on the functional and the U, and whose real carriers often hop as small polarons."}}, "run_times": {"this_property": ["r²SCAN+U+rVV10 single point with band energies, 8 runs (76 atoms, 48 k-points, spin-polarised): from 2.7 min (bands at 20 k-points) to 11 min (bands at 132 k-points) on 16 vCPUs, summing to 49 min.", "BoltzTraP2, band interpolation and Boltzmann transport (76 atoms, 32 bands, 357 irreducible k-points): 23 s on 4 vCPUs (AMD EPYC).", "Together these used 13 vCPU-hours."]}}